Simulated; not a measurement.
{"formula": "ThCl4", "space_group": "I4_1/amd", "property": "lattice thermal conductivity", "of": {"temperature_K": 300}, "method": {"name": "harmonic phonons by finite displacements in r²SCAN+rVV10", "program": "Our DFT code for the forces and phonopy 4.13 for the interpolation, with our own scripts for the force constants and sums", "known_error": "In our tests of r²SCAN, 11 of 136 crystals with a measured structure had an imaginary mode, and in 7 crystals whose lowest mode was at 20i to 73i cm⁻¹, VASP's lay within 9 cm⁻¹ of it."}, "notes": ["Wavevectors q are in the reciprocal axes of the conventional cell.", "The vibrations are calculated without spin–orbit coupling, which can shift them with such heavy atoms.", "The remaining notes are on the crystal's structure and ground state.", "A real form can lie above another if it is made at high pressure or temperature. DFT can also misrank two forms, as r²SCAN puts rutile above anatase, and hcp Co above bcc.", "The gap of a halide in r²SCAN+rVV10 is typically 25 to 35% too narrow, by our tests.", "With spin–orbit coupling a gap in r²SCAN+rVV10 is usually too narrow, so it needn't be nearer the real one than the gap without."], "values": {"conductivity_W_per_m_K": null}, "structure": {"origin_choice": 2, "cell": {"a": 8.508, "c": 7.46}, "sites": [["Th", "4a", 0, 0.75, 0.125], ["Cl", "16h", 0, 0.0629, 0.2024]], "relaxed_in": "r²SCAN+rVV10", "starting_structure": "a measured one from the Crystallography Open Database"}, "ground_state": {"method": "r²SCAN+rVV10", "program": "our DFT code", "energy_above_hull_meV_per_atom": 14, "magnetic_order": "none"}, "notes_on_the_results": {"notes": ["No conductivity was calculated, since the Boltzmann equation needs every phonon to be real.", "There are imaginary modes at 1 of the 9 wavevectors that were calculated. The lowest calculated mode is 14i cm⁻¹ at q = (0, 0, 1/2). It has 100% of its kinetic energy on Cl, and moves the atoms mostly perpendicular to c. Cl moves furthest. So the crystal would probably distort at 0 K, unless zero-point motion prevents it. Heat can make such a structure stable, which harmonic phonons can't show.", "The remaining notes are on the crystal's structure and ground state.", "The crystal lies 14 meV per atom above another structure of this formula, one from the Materials Project in space group I4_1/a."]}, "run_times": {"this_property": ["Our DFT code, r²SCAN+rVV10 single point, 23 runs: from 10 s (10 atoms, 32 k-points) to 30 s (20 atoms, 16 k-points) on 4 vCPUs (AMD EPYC), summing to 9.0 min.", "Our DFT code, r²SCAN+rVV10 single point, 26 runs: from 13 s (40 atoms, 2×2×2 k-mesh) to 41 s (80 atoms, 4 k-points) on 16 vCPUs (AMD EPYC), summing to 11 min.", "Our DFT code, r²SCAN DFPT permittivity and Born charges with their ground state (10 atoms, 32 k-points, further k-points of its own for the field's response): 18 s on 4 vCPUs (AMD EPYC).", "phonopy, phonon spectrum and thermal properties from given force constants (10 atoms): 3 s on 4 vCPUs (AMD EPYC).", "phonopy, phonon density of states from given force constants (10 atoms): 2 s on 4 vCPUs (AMD EPYC).", "Together these used 3.5 vCPU-hours."]}}